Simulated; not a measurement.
{"material": "amorphous Ge₀.₇B₀.₃O₁.₁₃N₀.₄₈ on 4H-SiC", "family": "amorphous insulators on GaN and silicon carbide", "design": {"channel": "4H-SiC", "host": "Ge", "guest": "B", "share": 0.3, "nitrogen": 0.3}, "what": "one periodic stack of amorphous Ge₀.₇B₀.₃O₁.₁₃N₀.₄₈ and 4H-SiC(0001), with two interfaces", "formula": "B14C120Ge33H24N26O60Si120", "method": "Quenched from the melt with the learned potential PET-MAD, and partly relaxed in r²SCAN with the channel's inner planes held. The barriers use this stack's line-up, HSE06 edges for the channel, and dielectric-dependent PBE0 edges for the vibrating glass. The channel is two mirrored halves, whose backs are capped with hydrogen and face each other across a gap.", "check_against_measurements": {"summary": "Barriers for holes were compared with 18 photoemission values from three groups, mostly of simple oxides on GaN. A change of insulator within one group's values was 0.63 eV off, against 1.03 eV for predicting no change, but among the metal oxides alone it was hardly better than predicting no change. Barriers for electrons failed the same check (1.6 eV off, no better than no change), and oxynitrides, the interface's own dipole and the other properties are unchecked.", "properties": {"barrier for holes": {"bar": "missed, with an error in a change of 0.63 eV, where 0.5 was allowed and predicting no change gives 1.03", "least_change_taken_as_resolved": "0.65 eV"}}, "failed": {"barrier for electrons": "an error in a change of 1.63 eV, against a bar of 0.50 and 1.60 for predicting no change"}}, "known_limit": "Against 12 measured cases on GaN and SiC, ten of this method's conduction edges were within about 0.8 eV, as often high as low. MgO's was about 3 eV too low, and that of an oxide of Al and Ti 1.5 eV too high. So a change in the barrier for electrons between insulators was no better than predicting none.", "caveats": ["By our own rule, a cell is partly crystallised if its cations' strongest Bragg peak is over half a perfect crystal's. Glassy ones have 0.15 to 0.4 of it, and some lie between.", "The hybrid's gaps of these glasses can miss those of real films by about 2 eV either way. Silica's is 9.9 eV against a measured 8.9 (Afanas'ev and Stesmans, 2000), and MgO's barriers on GaN are 2.3 eV for holes and 0.1 for electrons, against a measured 1.2 and 2.8 (Supardan and colleagues, 2019)."], "quench_ps": 15.0, "partly_crystallised": false, "strongest_bragg_peak_of_the_cations": 0.181, "barriers_ev": {"electrons": null, "holes": null}, "r2scan_gap_at_one_k_point_ev": 0.028, "largest_force_left_ev_angstrom": 0.069, "structure_from_learned_potential": {"lattice_angstrom": [[9.228, 5.328, 0.0], [-9.228, 5.328, 0.0], [0.0, 0.0, 46.781]], "sites_fractional": [["Si", 0.9911, 0.5077, 0.5871], ["Si", 0.1652, 0.842, 0.5855], ["Si", 0.0019, 0.0065, 0.5854], ["Si", 0.1645, 0.3412, 0.5852], ["Si", 0.3224, 0.6617, 0.5867], ["Si", 0.3375, 0.1799, 0.5863], ["Si", 0.494, 0.5056, 0.5849], ["Si", 0.669, 0.8429, 0.5857], ["Si", 0.495, 0.0001, 0.5876], ["Si", 0.6719, 0.339, 0.5863], ["Si", 0.8316, 0.6741, 0.5853], ["Si", 0.8318, 0.1674, 0.5844], ["C", 0.1617, 0.6712, 0.5732], ["C", 0.3337, 0.0082, 0.5733], ["C", 0.1679, 0.175, 0.5724], ["C", 0.3288, 0.5033, 0.5708], ["C", 0.4941, 0.8323, 0.5741], ["C", 0.5043, 0.3413, 0.5732], ["C", 0.6638, 0.6727, 0.5733], ["C", 0.8354, 0.0041, 0.5711], ["C", 0.6628, 0.167, 0.573], ["C", 0.8298, 0.5057, 0.5715], ["C", 0.9988, 0.8391, 0.5713], ["C", 0.9959, 0.3399, 0.5734], ["Si", 0.1654, 0.6671, 0.5325], ["Si", 0.3335, 0.0016, 0.5325], ["Si", 0.1669, 0.1681, 0.532], ["Si", 0.3325, 0.5006, 0.5314], ["Si", 0.4984, 0.8328, 0.5327], ["Si", 0.5009, 0.3344, 0.5323], ["Si", 0.6663, 0.6679, 0.5323], ["Si", 0.834, 0.0004, 0.5315], ["Si", 0.6653, 0.1663, 0.5323], ["Si", 0.8329, 0.5009, 0.5318], ["Si", 0.9998, 0.8342, 0.5317], ["Si", 0.9993, 0.335, 0.5323], ["C", 0.1667, 0.5, 0.5186], ["C", 0.3333, 0.8333, 0.5186], ["C", 0.1667, 1.0, 0.5186], ["C", 0.3333, 0.3333, 0.5186], ["C", 0.5, 0.6667, 0.5186], ["C", 0.5, 0.1667, 0.5186], ["C", 0.6667, 0.5, 0.5186], ["C", 0.8333, 0.8333, 0.5186], ["C", 0.6667, 1.0, 0.5186], ["C", 0.8333, 0.3333, 0.5186], ["C", 0.0, 0.6667, 0.5186], ["C", 0.0, 0.1667, 0.5186], ["Si", 0.1667, 0.5, 0.4782], ["Si", 0.3333, 0.8333, 0.4782], ["Si", 0.1667, 1.0, 0.4782], ["Si", 0.3333, 0.3333, 0.4782], ["Si", 0.5, 0.6667, 0.4782], ["Si", 0.5, 0.1667, 0.4782], ["Si", 0.6667, 0.5, 0.4782], ["Si", 0.8333, 0.8333, 0.4782], ["Si", 0.6667, 1.0, 0.4782], ["Si", 0.8333, 0.3333, 0.4782], ["Si", 0.0, 0.6667, 0.4782], ["Si", 0.0, 0.1667, 0.4782], ["C", 0.1667, 0.6667, 0.4647], ["C", 0.3333, 0.0, 0.4647], ["C", 0.1667, 0.1667, 0.4647], ["C", 0.3333, 0.5, 0.4647], ["C", 0.5, 0.8333, 0.4647], ["C", 0.5, 0.3333, 0.4647], ["C", 0.6667, 0.6667, 0.4647], ["C", 0.8333, 0.0, 0.4647], ["C", 0.6667, 0.1667, 0.4647], ["C", 0.8333, 0.5, 0.4647], ["C", 0.0, 0.8333, 0.4647], ["C", 0.0, 0.3333, 0.4647], ["Si", 0.1667, 0.6667, 0.4243], ["Si", 0.3333, 0.0, 0.4243], ["Si", 0.1667, 0.1667, 0.4243], ["Si", 0.3333, 0.5, 0.4243], ["Si", 0.5, 0.8333, 0.4243], ["Si", 0.5, 0.3333, 0.4243], ["Si", 0.6667, 0.6667, 0.4243], ["Si", 0.8333, 0.0, 0.4243], ["Si", 0.6667, 0.1667, 0.4243], ["Si", 0.8333, 0.5, 0.4243], ["Si", 0.0, 0.8333, 0.4243], ["Si", 0.0, 0.3333, 0.4243], ["C", 1.0, 0.5, 0.411], ["C", 0.1667, 0.8333, 0.411], ["C", 0.0, 0.0, 0.411], ["C", 0.1667, 0.3333, 0.411], ["C", 0.3333, 0.6667, 0.411], ["C", 0.3333, 0.1667, 0.411], ["C", 0.5, 0.5, 0.411], ["C", 0.6667, 0.8333, 0.411], ["C", 0.5, 1.0, 0.411], ["C", 0.6667, 0.3333, 0.411], ["C", 0.8333, 0.6667, 0.411], ["C", 0.8333, 0.1667, 0.411], ["Si", 1.0, 0.5, 0.3705], ["Si", 0.1667, 0.8333, 0.3705], ["Si", 0.0, 0.0, 0.3705], ["Si", 0.1667, 0.3333, 0.3705], ["Si", 0.3333, 0.6667, 0.3705], ["Si", 0.3333, 0.1667, 0.3705], ["Si", 0.5, 0.5, 0.3705], ["Si", 0.6667, 0.8333, 0.3705], ["Si", 0.5, 1.0, 0.3705], ["Si", 0.6667, 0.3333, 0.3705], ["Si", 0.8333, 0.6667, 0.3705], ["Si", 0.8333, 0.1667, 0.3705], ["C", 0.1667, 0.6667, 0.357], ["C", 0.3333, 0.0, 0.357], ["C", 0.1667, 0.1667, 0.357], ["C", 0.3333, 0.5, 0.357], ["C", 0.5, 0.8333, 0.357], ["C", 0.5, 0.3333, 0.357], ["C", 0.6667, 0.6667, 0.357], ["C", 0.8333, 0.0, 0.357], ["C", 0.6667, 0.1667, 0.357], ["C", 0.8333, 0.5, 0.357], ["C", 0.0, 0.8333, 0.357], ["C", 0.0, 0.3333, 0.357], ["H", 0.1667, 0.6667, 0.3342], ["H", 0.3333, 0.0, 0.3342], ["H", 0.1667, 0.1667, 0.3342], ["H", 0.3333, 0.5, 0.3342], ["H", 0.5, 0.8333, 0.3342], ["H", 0.5, 0.3333, 0.3342], ["H", 0.6667, 0.6667, 0.3342], ["H", 0.8333, 0.0, 0.3342], ["H", 0.6667, 0.1667, 0.3342], ["H", 0.8333, 0.5, 0.3342], ["H", 0.0, 0.8333, 0.3342], ["H", 0.0, 0.3333, 0.3342], ["Si", 0.0031, 0.5022, 0.9997], ["Si", 0.1634, 0.8317, 0.998], ["Si", 0.0118, 0.0091, 0.9991], ["Si", 0.1771, 0.342, 0.0001], ["Si", 0.337, 0.6622, 0.9994], ["Si", 0.3453, 0.1741, 0.9989], ["Si", 0.4973, 0.5022, 0.0006], ["Si", 0.6692, 0.8356, 0.9993], ["Si", 0.5051, 0.9961, 0.9991], ["Si", 0.6721, 0.3394, 0.0014], ["Si", 0.8364, 0.6753, 0.0006], ["Si", 0.8415, 0.1717, 0.9998], ["C", 0.1705, 0.6691, 0.0124], ["C", 0.3362, 0.9999, 0.0113], ["C", 0.1763, 0.173, 0.0132], ["C", 0.336, 0.5024, 0.0162], ["C", 0.5025, 0.8319, 0.0139], ["C", 0.5054, 0.3382, 0.0143], ["C", 0.6675, 0.6694, 0.0134], ["C", 0.8389, 0.0026, 0.0126], ["C", 0.671, 0.1686, 0.0131], ["C", 0.8386, 0.5063, 0.0138], ["C", 0.0047, 0.8395, 0.014], ["C", 0.0052, 0.3368, 0.0136], ["Si", 0.1675, 0.6672, 0.053], ["Si", 0.3334, 0.9995, 0.0526], ["Si", 0.1687, 0.1679, 0.0533], ["Si", 0.3336, 0.5004, 0.0546], ["Si", 0.5001, 0.8326, 0.0536], ["Si", 0.5003, 0.334, 0.0539], ["Si", 0.6663, 0.6672, 0.0535], ["Si", 0.8344, 0.0002, 0.0532], ["Si", 0.6673, 0.1666, 0.0534], ["Si", 0.8344, 0.5013, 0.0538], ["Si", 0.0011, 0.8347, 0.0536], ["Si", 0.0011, 0.3341, 0.0536], ["C", 0.1667, 0.5, 0.0672], ["C", 0.3333, 0.8333, 0.0672], ["C", 0.1667, 1.0, 0.0672], ["C", 0.3333, 0.3333, 0.0672], ["C", 0.5, 0.6667, 0.0672], ["C", 0.5, 0.1667, 0.0672], ["C", 0.6667, 0.5, 0.0672], ["C", 0.8333, 0.8333, 0.0672], ["C", 0.6667, 1.0, 0.0672], ["C", 0.8333, 0.3333, 0.0672], ["C", 0.0, 0.6667, 0.0672], ["C", 0.0, 0.1667, 0.0672], ["Si", 0.1667, 0.5, 0.1076], ["Si", 0.3333, 0.8333, 0.1076], ["Si", 0.1667, 1.0, 0.1076], ["Si", 0.3333, 0.3333, 0.1076], ["Si", 0.5, 0.6667, 0.1076], ["Si", 0.5, 0.1667, 0.1076], ["Si", 0.6667, 0.5, 0.1076], ["Si", 0.8333, 0.8333, 0.1076], ["Si", 0.6667, 1.0, 0.1076], ["Si", 0.8333, 0.3333, 0.1076], ["Si", 0.0, 0.6667, 0.1076], ["Si", 0.0, 0.1667, 0.1076], ["C", 0.1667, 0.6667, 0.1211], ["C", 0.3333, 0.0, 0.1211], ["C", 0.1667, 0.1667, 0.1211], ["C", 0.3333, 0.5, 0.1211], ["C", 0.5, 0.8333, 0.1211], ["C", 0.5, 0.3333, 0.1211], ["C", 0.6667, 0.6667, 0.1211], ["C", 0.8333, 0.0, 0.1211], ["C", 0.6667, 0.1667, 0.1211], ["C", 0.8333, 0.5, 0.1211], ["C", 0.0, 0.8333, 0.1211], ["C", 0.0, 0.3333, 0.1211], ["Si", 0.1667, 0.6667, 0.1615], ["Si", 0.3333, 0.0, 0.1615], ["Si", 0.1667, 0.1667, 0.1615], ["Si", 0.3333, 0.5, 0.1615], ["Si", 0.5, 0.8333, 0.1615], ["Si", 0.5, 0.3333, 0.1615], ["Si", 0.6667, 0.6667, 0.1615], ["Si", 0.8333, 0.0, 0.1615], ["Si", 0.6667, 0.1667, 0.1615], ["Si", 0.8333, 0.5, 0.1615], ["Si", 0.0, 0.8333, 0.1615], ["Si", 0.0, 0.3333, 0.1615], ["C", 1.0, 0.5, 0.1748], ["C", 0.1667, 0.8333, 0.1748], ["C", 0.0, 0.0, 0.1748], ["C", 0.1667, 0.3333, 0.1748], ["C", 0.3333, 0.6667, 0.1748], ["C", 0.3333, 0.1667, 0.1748], ["C", 0.5, 0.5, 0.1748], ["C", 0.6667, 0.8333, 0.1748], ["C", 0.5, 1.0, 0.1748], ["C", 0.6667, 0.3333, 0.1748], ["C", 0.8333, 0.6667, 0.1748], ["C", 0.8333, 0.1667, 0.1748], ["Si", 1.0, 0.5, 0.2153], ["Si", 0.1667, 0.8333, 0.2153], ["Si", 0.0, 0.0, 0.2153], ["Si", 0.1667, 0.3333, 0.2153], ["Si", 0.3333, 0.6667, 0.2153], ["Si", 0.3333, 0.1667, 0.2153], ["Si", 0.5, 0.5, 0.2153], ["Si", 0.6667, 0.8333, 0.2153], ["Si", 0.5, 1.0, 0.2153], ["Si", 0.6667, 0.3333, 0.2153], ["Si", 0.8333, 0.6667, 0.2153], ["Si", 0.8333, 0.1667, 0.2153], ["C", 0.1667, 0.6667, 0.2288], ["C", 0.3333, 0.0, 0.2288], ["C", 0.1667, 0.1667, 0.2288], ["C", 0.3333, 0.5, 0.2288], ["C", 0.5, 0.8333, 0.2288], ["C", 0.5, 0.3333, 0.2288], ["C", 0.6667, 0.6667, 0.2288], ["C", 0.8333, 0.0, 0.2288], ["C", 0.6667, 0.1667, 0.2288], ["C", 0.8333, 0.5, 0.2288], ["C", 0.0, 0.8333, 0.2288], ["C", 0.0, 0.3333, 0.2288], ["H", 0.1667, 0.6667, 0.2516], ["H", 0.3333, 0.0, 0.2516], ["H", 0.1667, 0.1667, 0.2516], ["H", 0.3333, 0.5, 0.2516], ["H", 0.5, 0.8333, 0.2516], ["H", 0.5, 0.3333, 0.2516], ["H", 0.6667, 0.6667, 0.2516], ["H", 0.8333, 0.0, 0.2516], ["H", 0.6667, 0.1667, 0.2516], ["H", 0.8333, 0.5, 0.2516], ["H", 0.0, 0.8333, 0.2516], ["H", 0.0, 0.3333, 0.2516], ["Ge", 0.8745, 0.3295, 0.8861], ["O", 0.444, 0.998, 0.7203], ["O", 0.8605, 0.1792, 0.9654], ["N", 0.6169, 0.955, 0.9194], ["Ge", 0.7155, 0.5608, 0.7522], ["B", 0.3369, 0.4995, 0.9549], ["B", 0.9108, 0.2243, 0.9383], ["O", 0.5605, 0.4619, 0.6625], ["O", 0.2431, 0.1908, 0.914], ["Ge", 0.177, 0.0241, 0.6362], ["N", 0.3733, 0.7064, 0.7312], ["N", 0.7415, 0.5171, 0.7156], ["N", 0.1588, 0.8527, 0.6224], ["O", 0.0187, 0.017, 0.6204], ["N", 0.2134, 0.8081, 0.7689], ["O", 0.2632, 0.1425, 0.731], ["N", 0.4928, 0.2189, 0.6948], ["Ge", 0.5292, 0.0393, 0.8429], ["Ge", 0.4541, 0.834, 0.7017], ["Ge", 0.3889, 0.9037, 0.7899], ["N", 0.5015, 0.8101, 0.7891], ["N", 0.1335, 0.4931, 0.7671], ["O", 0.5391, 0.6113, 0.8274], ["O", 0.7571, 0.1528, 0.8732], ["O", 0.7837, 0.4215, 0.8754], ["O", 0.2076, 0.8588, 0.8747], ["O", 0.8565, 0.0808, 0.7292], ["O", 0.0398, 0.0283, 0.9651], ["O", 0.4866, 0.9874, 0.6223], ["B", 0.6073, 0.9158, 0.9496], ["O", 0.9669, 0.1596, 0.9218], ["O", 0.4323, 0.2979, 0.8189], ["O", 0.6892, 0.8809, 0.6201], ["O", 0.0267, 0.1358, 0.8416], ["Ge", 0.0642, 0.3153, 0.8399], ["O", 0.8231, 0.1453, 0.6191], ["N", 0.9794, 0.7209, 0.6748], ["O", 0.1386, 0.2707, 0.7766], ["O", 0.9947, 0.4985, 0.9654], ["O", 0.468, 0.4967, 0.9669], ["B", 0.928, 0.0063, 0.7333], ["O", 0.8228, 0.3029, 0.7614], ["N", 0.9865, 0.8862, 0.9148], ["N", 0.6361, 0.181, 0.8136], ["O", 0.154, 0.8567, 0.722], ["Ge", 0.4763, 0.6751, 0.7605], ["O", 0.9247, 0.9136, 0.7124], ["O", 0.679, 0.3519, 0.9668], ["N", 0.5603, 0.4043, 0.9156], ["O", 0.9271, 0.1625, 0.6736], ["Ge", 0.9116, 0.5606, 0.6966], ["O", 0.3308, 0.9392, 0.9167], ["O", 0.0873, 0.3307, 0.7185], ["O", 0.6369, 0.8817, 0.7041], ["Ge", 0.9784, 0.7577, 0.9409], ["O", 0.2016, 0.3674, 0.9662], ["N", 0.0887, 0.9359, 0.8102], ["N", 0.582, 0.9021, 0.8519], ["O", 0.1666, 0.3632, 0.6205], ["Ge", 0.523, 0.2474, 0.7935], ["O", 0.282, 0.6239, 0.6212], ["Ge", 0.1634, 0.8575, 0.8387], ["Ge", 0.6386, 0.396, 0.6857], ["N", 0.4207, 0.0784, 0.773], ["Ge", 0.7684, 0.064, 0.6957], ["B", 0.9276, 0.4702, 0.9392], ["B", 0.5418, 0.127, 0.7065], ["B", 0.8219, 0.4211, 0.6381], ["O", 0.1344, 0.8156, 0.9636], ["O", 0.8831, 0.1159, 0.7885], ["O", 0.3387, 0.6319, 0.9656], ["Ge", 0.511, 0.0459, 0.9286], ["Ge", 0.9973, 0.6966, 0.6372], ["N", 0.3543, 0.9288, 0.8259], ["Ge", 0.8145, 0.2338, 0.7966], ["Ge", 0.1916, 0.6568, 0.7447], ["N", 0.3361, 0.1917, 0.6235], ["N", 0.1774, 0.0309, 0.6742], ["O", 0.3384, 0.4953, 0.9245], ["Ge", 0.101, 0.3151, 0.6816], ["O", 0.2378, 0.425, 0.8259], ["O", 0.6845, 0.1679, 0.7043], ["N", 0.9656, 0.516, 0.6243], ["Ge", 0.3773, 0.377, 0.9066], ["B", 0.2141, 0.4208, 0.7729], ["O", 0.0646, 0.6845, 0.8212], ["O", 0.8364, 0.7023, 0.9668], ["Ge", 0.3068, 0.1868, 0.6949], ["B", 0.8896, 0.8337, 0.8873], ["Ge", 0.0375, 0.7656, 0.7901], ["O", 0.8358, 0.9332, 0.8811], ["O", 0.3842, 0.3992, 0.8701], ["B", 0.0088, 0.1443, 0.7748], ["O", 0.4611, 0.0661, 0.8762], ["N", 0.2797, 0.3244, 0.6769], ["B", 0.1974, 0.4927, 0.6346], ["O", 0.8894, 0.6676, 0.768], ["O", 0.6191, 0.4035, 0.7727], ["Ge", 0.0678, 0.0716, 0.9277], ["N", 0.394, 0.8559, 0.6683], ["O", 0.0487, 0.3795, 0.8734], ["N", 0.9064, 0.5777, 0.9251], ["N", 0.8885, 0.3349, 0.9251], ["Ge", 0.2923, 0.9997, 0.7433], ["O", 0.6982, 0.343, 0.6213], ["O", 0.3629, 0.4929, 0.7723], ["O", 0.6678, 0.8479, 0.9642], ["Ge", 0.7501, 0.5243, 0.901], ["Ge", 0.0539, 0.8833, 0.6956], ["Ge", 0.9875, 0.3846, 0.7417], ["N", 0.8067, 0.4223, 0.6687], ["B", 0.7325, 0.0154, 0.6316], ["Ge", 0.9519, 0.9517, 0.8323], ["O", 0.9777, 0.8552, 0.8606], ["Ge", 0.5351, 0.2717, 0.942], ["O", 0.7669, 0.6858, 0.8894], ["O", 0.1529, 0.479, 0.6624], ["O", 0.66, 0.0152, 0.6563], ["Ge", 0.6981, 0.9706, 0.8845], ["Ge", 0.4031, 0.4333, 0.8339], ["N", 0.029, 0.5519, 0.7226], ["O", 0.6369, 0.6738, 0.7532], ["B", 0.3309, 0.9545, 0.888], ["O", 0.9439, 0.3506, 0.8208], ["O", 0.7813, 0.8585, 0.8163], ["O", 0.0029, 0.0322, 0.7584], ["O", 0.3756, 0.1885, 0.9645], ["B", 0.5029, 0.9446, 0.6498], ["O", 0.8404, 0.6855, 0.62], ["N", 0.5237, 0.9734, 0.9639], ["Ge", 0.5968, 0.7965, 0.8224], ["O", 0.4648, 0.5048, 0.6189], ["Ge", 0.396, 0.364, 0.6442]]}, "structure_after_r2scan": {"lattice_angstrom": [[9.228, 5.328, 0.0], [-9.228, 5.328, 0.0], [0.0, 0.0, 46.781]], "sites_fractional": [["Si", 0.9899, 0.5004, 0.5865], ["Si", 0.1633, 0.8351, 0.5853], ["Si", 0.0007, 0.0011, 0.5852], ["Si", 0.1633, 0.3344, 0.5848], ["Si", 0.3205, 0.6552, 0.5869], ["Si", 0.3357, 0.1728, 0.5861], ["Si", 0.4927, 0.4994, 0.5853], ["Si", 0.6681, 0.8376, 0.5855], ["Si", 0.4934, 0.994, 0.5876], ["Si", 0.6702, 0.3335, 0.5859], ["Si", 0.8308, 0.6686, 0.5854], ["Si", 0.8303, 0.1621, 0.5844], ["C", 0.161, 0.6658, 0.5731], ["C", 0.3323, 0.0022, 0.5733], ["C", 0.1669, 0.1695, 0.5722], ["C", 0.3285, 0.4984, 0.571], ["C", 0.4931, 0.8271, 0.5741], ["C", 0.5027, 0.3359, 0.5732], ["C", 0.6626, 0.6674, 0.5736], ["C", 0.8344, 0.9997, 0.5711], ["C", 0.6615, 0.1619, 0.5729], ["C", 0.8289, 0.5008, 0.5713], ["C", 0.9975, 0.834, 0.5713], ["C", 0.9949, 0.334, 0.5731], ["Si", 0.1653, 0.6662, 0.5324], ["Si", 0.3333, 0.0005, 0.5324], ["Si", 0.1668, 0.1672, 0.532], ["Si", 0.3325, 0.5, 0.5315], ["Si", 0.4981, 0.8316, 0.5328], ["Si", 0.5007, 0.3336, 0.5323], ["Si", 0.666, 0.6669, 0.5324], ["Si", 0.834, 0.9997, 0.5315], ["Si", 0.6651, 0.1653, 0.5323], ["Si", 0.8327, 0.5002, 0.5317], ["Si", 0.9995, 0.8333, 0.5317], ["Si", 0.9989, 0.3337, 0.5322], ["C", 0.1667, 0.5, 0.5186], ["C", 0.3333, 0.8333, 0.5186], ["C", 0.1667, 1.0, 0.5186], ["C", 0.3333, 0.3333, 0.5186], ["C", 0.5, 0.6667, 0.5186], ["C", 0.5, 0.1667, 0.5186], ["C", 0.6667, 0.5, 0.5186], ["C", 0.8333, 0.8333, 0.5186], ["C", 0.6667, 1.0, 0.5186], ["C", 0.8333, 0.3333, 0.5186], ["C", 0.0, 0.6667, 0.5186], ["C", 0.0, 0.1667, 0.5186], ["Si", 0.1667, 0.5, 0.4782], ["Si", 0.3333, 0.8333, 0.4782], ["Si", 0.1667, 1.0, 0.4782], ["Si", 0.3333, 0.3333, 0.4782], ["Si", 0.5, 0.6667, 0.4782], ["Si", 0.5, 0.1667, 0.4782], ["Si", 0.6667, 0.5, 0.4782], ["Si", 0.8333, 0.8333, 0.4782], ["Si", 0.6667, 1.0, 0.4782], ["Si", 0.8333, 0.3333, 0.4782], ["Si", 0.0, 0.6667, 0.4782], ["Si", 0.0, 0.1667, 0.4782], ["C", 0.1667, 0.6667, 0.4647], ["C", 0.3333, 0.0, 0.4647], ["C", 0.1667, 0.1667, 0.4647], ["C", 0.3333, 0.5, 0.4647], ["C", 0.5, 0.8333, 0.4647], ["C", 0.5, 0.3333, 0.4647], ["C", 0.6667, 0.6667, 0.4647], ["C", 0.8333, 0.0, 0.4647], ["C", 0.6667, 0.1667, 0.4647], ["C", 0.8333, 0.5, 0.4647], ["C", 0.0, 0.8333, 0.4647], ["C", 0.0, 0.3333, 0.4647], ["Si", 0.1667, 0.6667, 0.4243], ["Si", 0.3333, 0.0, 0.4243], ["Si", 0.1667, 0.1667, 0.4243], ["Si", 0.3333, 0.5, 0.4243], ["Si", 0.5, 0.8333, 0.4243], ["Si", 0.5, 0.3333, 0.4243], ["Si", 0.6667, 0.6667, 0.4243], ["Si", 0.8333, 0.0, 0.4243], ["Si", 0.6667, 0.1667, 0.4243], ["Si", 0.8333, 0.5, 0.4243], ["Si", 0.0, 0.8333, 0.4243], ["Si", 0.0, 0.3333, 0.4243], ["C", 1.0, 0.5, 0.411], ["C", 0.1667, 0.8333, 0.411], ["C", 0.0, 0.0, 0.411], ["C", 0.1667, 0.3333, 0.411], ["C", 0.3333, 0.6667, 0.411], ["C", 0.3333, 0.1667, 0.411], ["C", 0.5, 0.5, 0.411], ["C", 0.6667, 0.8333, 0.411], ["C", 0.5, 1.0, 0.411], ["C", 0.6667, 0.3333, 0.411], ["C", 0.8333, 0.6667, 0.411], ["C", 0.8333, 0.1667, 0.411], ["Si", 1.0, 0.5, 0.3705], ["Si", 0.1667, 0.8333, 0.3705], ["Si", 0.0, 0.0, 0.3705], ["Si", 0.1667, 0.3333, 0.3705], ["Si", 0.3333, 0.6667, 0.3705], ["Si", 0.3333, 0.1667, 0.3705], ["Si", 0.5, 0.5, 0.3705], ["Si", 0.6667, 0.8333, 0.3705], ["Si", 0.5, 1.0, 0.3705], ["Si", 0.6667, 0.3333, 0.3705], ["Si", 0.8333, 0.6667, 0.3705], ["Si", 0.8333, 0.1667, 0.3705], ["C", 0.1667, 0.6667, 0.357], ["C", 0.3333, 0.0, 0.357], ["C", 0.1667, 0.1667, 0.357], ["C", 0.3333, 0.5, 0.357], ["C", 0.5, 0.8333, 0.357], ["C", 0.5, 0.3333, 0.357], ["C", 0.6667, 0.6667, 0.357], ["C", 0.8333, 0.0, 0.357], ["C", 0.6667, 0.1667, 0.357], ["C", 0.8333, 0.5, 0.357], ["C", 0.0, 0.8333, 0.357], ["C", 0.0, 0.3333, 0.357], ["H", 0.1667, 0.6667, 0.3342], ["H", 0.3333, 0.0, 0.3342], ["H", 0.1667, 0.1667, 0.3342], ["H", 0.3333, 0.5, 0.3342], ["H", 0.5, 0.8333, 0.3342], ["H", 0.5, 0.3333, 0.3342], ["H", 0.6667, 0.6667, 0.3342], ["H", 0.8333, 0.0, 0.3342], ["H", 0.6667, 0.1667, 0.3342], ["H", 0.8333, 0.5, 0.3342], ["H", 0.0, 0.8333, 0.3342], ["H", 0.0, 0.3333, 0.3342], ["Si", 0.0018, 0.4985, 0.9993], ["Si", 0.1625, 0.8287, 0.9979], ["Si", 0.01, 0.0053, 0.9991], ["Si", 0.175, 0.3384, 0.9998], ["Si", 0.3369, 0.6603, 0.9989], ["Si", 0.3435, 0.1704, 0.9988], ["Si", 0.4975, 0.4995, 0.0003], ["Si", 0.6693, 0.8332, 0.9994], ["Si", 0.5036, 0.993, 0.999], ["Si", 0.6712, 0.3361, 0.0008], ["Si", 0.8351, 0.6715, 0.0005], ["Si", 0.8403, 0.1682, 0.9997], ["C", 0.1691, 0.6652, 0.0121], ["C", 0.3342, 0.9961, 0.0113], ["C", 0.1743, 0.1693, 0.0129], ["C", 0.3343, 0.4986, 0.0159], ["C", 0.501, 0.8278, 0.0138], ["C", 0.5041, 0.3347, 0.014], ["C", 0.6658, 0.6659, 0.0132], ["C", 0.8377, 0.9994, 0.0126], ["C", 0.6693, 0.1652, 0.0128], ["C", 0.8369, 0.5027, 0.0134], ["C", 0.0027, 0.8356, 0.0138], ["C", 0.0034, 0.3333, 0.0134], ["Si", 0.1678, 0.6669, 0.0529], ["Si", 0.3333, 0.9993, 0.0527], ["Si", 0.1687, 0.1678, 0.0533], ["Si", 0.3339, 0.5005, 0.0545], ["Si", 0.5001, 0.8322, 0.0536], ["Si", 0.5006, 0.3341, 0.0538], ["Si", 0.6664, 0.6668, 0.0535], ["Si", 0.8345, 0.9999, 0.0532], ["Si", 0.6674, 0.1664, 0.0533], ["Si", 0.8345, 0.5009, 0.0536], ["Si", 0.0012, 0.8345, 0.0536], ["Si", 0.0012, 0.3338, 0.0535], ["C", 0.1667, 0.5, 0.0672], ["C", 0.3333, 0.8333, 0.0672], ["C", 0.1667, 1.0, 0.0672], ["C", 0.3333, 0.3333, 0.0672], ["C", 0.5, 0.6667, 0.0672], ["C", 0.5, 0.1667, 0.0672], ["C", 0.6667, 0.5, 0.0672], ["C", 0.8333, 0.8333, 0.0672], ["C", 0.6667, 1.0, 0.0672], ["C", 0.8333, 0.3333, 0.0672], ["C", 0.0, 0.6667, 0.0672], ["C", 0.0, 0.1667, 0.0672], ["Si", 0.1667, 0.5, 0.1076], ["Si", 0.3333, 0.8333, 0.1076], ["Si", 0.1667, 1.0, 0.1076], ["Si", 0.3333, 0.3333, 0.1076], ["Si", 0.5, 0.6667, 0.1076], ["Si", 0.5, 0.1667, 0.1076], ["Si", 0.6667, 0.5, 0.1076], ["Si", 0.8333, 0.8333, 0.1076], ["Si", 0.6667, 1.0, 0.1076], ["Si", 0.8333, 0.3333, 0.1076], ["Si", 0.0, 0.6667, 0.1076], ["Si", 0.0, 0.1667, 0.1076], ["C", 0.1667, 0.6667, 0.1211], ["C", 0.3333, 0.0, 0.1211], ["C", 0.1667, 0.1667, 0.1211], ["C", 0.3333, 0.5, 0.1211], ["C", 0.5, 0.8333, 0.1211], ["C", 0.5, 0.3333, 0.1211], ["C", 0.6667, 0.6667, 0.1211], ["C", 0.8333, 0.0, 0.1211], ["C", 0.6667, 0.1667, 0.1211], ["C", 0.8333, 0.5, 0.1211], ["C", 0.0, 0.8333, 0.1211], ["C", 0.0, 0.3333, 0.1211], ["Si", 0.1667, 0.6667, 0.1615], ["Si", 0.3333, 0.0, 0.1615], ["Si", 0.1667, 0.1667, 0.1615], ["Si", 0.3333, 0.5, 0.1615], ["Si", 0.5, 0.8333, 0.1615], ["Si", 0.5, 0.3333, 0.1615], ["Si", 0.6667, 0.6667, 0.1615], ["Si", 0.8333, 0.0, 0.1615], ["Si", 0.6667, 0.1667, 0.1615], ["Si", 0.8333, 0.5, 0.1615], ["Si", 0.0, 0.8333, 0.1615], ["Si", 0.0, 0.3333, 0.1615], ["C", 1.0, 0.5, 0.1748], ["C", 0.1667, 0.8333, 0.1748], ["C", 0.0, 0.0, 0.1748], ["C", 0.1667, 0.3333, 0.1748], ["C", 0.3333, 0.6667, 0.1748], ["C", 0.3333, 0.1667, 0.1748], ["C", 0.5, 0.5, 0.1748], ["C", 0.6667, 0.8333, 0.1748], ["C", 0.5, 1.0, 0.1748], ["C", 0.6667, 0.3333, 0.1748], ["C", 0.8333, 0.6667, 0.1748], ["C", 0.8333, 0.1667, 0.1748], ["Si", 1.0, 0.5, 0.2153], ["Si", 0.1667, 0.8333, 0.2153], ["Si", 0.0, 0.0, 0.2153], ["Si", 0.1667, 0.3333, 0.2153], ["Si", 0.3333, 0.6667, 0.2153], ["Si", 0.3333, 0.1667, 0.2153], ["Si", 0.5, 0.5, 0.2153], ["Si", 0.6667, 0.8333, 0.2153], ["Si", 0.5, 1.0, 0.2153], ["Si", 0.6667, 0.3333, 0.2153], ["Si", 0.8333, 0.6667, 0.2153], ["Si", 0.8333, 0.1667, 0.2153], ["C", 0.1667, 0.6667, 0.2288], ["C", 0.3333, 0.0, 0.2288], ["C", 0.1667, 0.1667, 0.2288], ["C", 0.3333, 0.5, 0.2288], ["C", 0.5, 0.8333, 0.2288], ["C", 0.5, 0.3333, 0.2288], ["C", 0.6667, 0.6667, 0.2288], ["C", 0.8333, 0.0, 0.2288], ["C", 0.6667, 0.1667, 0.2288], ["C", 0.8333, 0.5, 0.2288], ["C", 0.0, 0.8333, 0.2288], ["C", 0.0, 0.3333, 0.2288], ["H", 0.1667, 0.6667, 0.2516], ["H", 0.3333, 0.0, 0.2516], ["H", 0.1667, 0.1667, 0.2516], ["H", 0.3333, 0.5, 0.2516], ["H", 0.5, 0.8333, 0.2516], ["H", 0.5, 0.3333, 0.2516], ["H", 0.6667, 0.6667, 0.2516], ["H", 0.8333, 0.0, 0.2516], ["H", 0.6667, 0.1667, 0.2516], ["H", 0.8333, 0.5, 0.2516], ["H", 0.0, 0.8333, 0.2516], ["H", 0.0, 0.3333, 0.2516], ["Ge", 0.8711, 0.3123, 0.8856], ["O", 0.4424, 0.9746, 0.7206], ["O", 0.8567, 0.1696, 0.9653], ["N", 0.6101, 0.9435, 0.9193], ["Ge", 0.7096, 0.529, 0.7517], ["B", 0.3352, 0.4922, 0.9545], ["B", 0.9063, 0.2124, 0.9381], ["O", 0.5596, 0.4422, 0.663], ["O", 0.2378, 0.1785, 0.9141], ["Ge", 0.1726, 0.0118, 0.6362], ["N", 0.3719, 0.681, 0.7307], ["N", 0.7398, 0.4907, 0.7153], ["N", 0.1553, 0.8417, 0.6223], ["O", 0.0174, 0.0091, 0.6202], ["N", 0.2074, 0.7772, 0.7683], ["O", 0.2599, 0.1172, 0.7309], ["N", 0.4893, 0.1938, 0.6943], ["Ge", 0.5251, 0.0148, 0.8424], ["Ge", 0.4521, 0.812, 0.7016], ["Ge", 0.3834, 0.8696, 0.7891], ["N", 0.4954, 0.7776, 0.7889], ["N", 0.1303, 0.4634, 0.7662], ["O", 0.5342, 0.5829, 0.8269], ["O", 0.75, 0.1347, 0.873], ["O", 0.7828, 0.408, 0.8752], ["O", 0.2024, 0.8252, 0.874], ["O", 0.8524, 0.0519, 0.7292], ["O", 0.0373, 0.0189, 0.965], ["O", 0.4817, 0.9748, 0.6224], ["B", 0.6022, 0.9057, 0.9497], ["O", 0.9577, 0.1427, 0.9216], ["O", 0.4262, 0.2698, 0.8189], ["O", 0.6896, 0.8747, 0.62], ["O", 0.0274, 0.111, 0.8396], ["Ge", 0.0593, 0.2889, 0.8392], ["O", 0.8205, 0.1391, 0.6192], ["N", 0.9785, 0.6987, 0.6747], ["O", 0.1287, 0.2386, 0.7753], ["O", 0.9936, 0.4894, 0.9649], ["O", 0.4653, 0.4894, 0.9665], ["B", 0.9194, 0.9732, 0.7337], ["O", 0.8177, 0.2758, 0.7608], ["N", 0.9823, 0.8738, 0.915], ["N", 0.6291, 0.152, 0.8127], ["O", 0.1524, 0.8331, 0.7211], ["Ge", 0.4711, 0.6431, 0.7602], ["O", 0.9159, 0.88, 0.7129], ["O", 0.676, 0.3437, 0.9661], ["N", 0.5548, 0.389, 0.9147], ["O", 0.9229, 0.1377, 0.673], ["Ge", 0.9108, 0.5372, 0.6962], ["O", 0.3206, 0.9222, 0.916], ["O", 0.0777, 0.3004, 0.7177], ["O", 0.6345, 0.8575, 0.7024], ["Ge", 0.9751, 0.7448, 0.9413], ["O", 0.1993, 0.3616, 0.9657], ["N", 0.0781, 0.8976, 0.8105], ["N", 0.5795, 0.8798, 0.8516], ["O", 0.1643, 0.3507, 0.6202], ["Ge", 0.5158, 0.2183, 0.7934], ["O", 0.2759, 0.6108, 0.6212], ["Ge", 0.1583, 0.8234, 0.8382], ["Ge", 0.6368, 0.3713, 0.6854], ["N", 0.4125, 0.0471, 0.7732], ["Ge", 0.7662, 0.0419, 0.6959], ["B", 0.9265, 0.4592, 0.9387], ["B", 0.5397, 0.1046, 0.7068], ["B", 0.8204, 0.4069, 0.6375], ["O", 0.1325, 0.8084, 0.9634], ["O", 0.8726, 0.0851, 0.788], ["O", 0.3389, 0.6265, 0.9651], ["Ge", 0.4994, 0.0298, 0.9286], ["Ge", 0.9965, 0.6826, 0.6369], ["N", 0.3496, 0.8991, 0.8251], ["Ge", 0.8083, 0.206, 0.796], ["Ge", 0.1884, 0.6273, 0.7442], ["N", 0.3334, 0.1784, 0.6235], ["N", 0.1688, 0.0121, 0.6743], ["O", 0.3376, 0.4871, 0.9238], ["Ge", 0.0973, 0.2924, 0.6808], ["O", 0.2308, 0.397, 0.8238], ["O", 0.6829, 0.1464, 0.7051], ["N", 0.9643, 0.5038, 0.6239], ["Ge", 0.3716, 0.3642, 0.9062], ["B", 0.2078, 0.3891, 0.7725], ["O", 0.0621, 0.65, 0.8209], ["O", 0.8325, 0.6934, 0.9665], ["Ge", 0.304, 0.1656, 0.695], ["B", 0.8842, 0.8177, 0.8876], ["Ge", 0.0314, 0.7302, 0.7899], ["O", 0.8325, 0.9186, 0.8809], ["O", 0.3663, 0.3731, 0.8695], ["B", 0.9989, 0.1121, 0.7746], ["O", 0.4518, 0.0405, 0.875], ["N", 0.2768, 0.304, 0.6767], ["B", 0.1931, 0.4783, 0.6345], ["O", 0.8828, 0.6275, 0.7683], ["O", 0.6054, 0.3679, 0.7708], ["Ge", 0.0632, 0.0608, 0.9279], ["N", 0.3917, 0.8401, 0.6683], ["O", 0.0431, 0.3553, 0.8724], ["N", 0.9047, 0.5667, 0.9247], ["N", 0.8873, 0.3239, 0.9246], ["Ge", 0.2875, 0.9729, 0.743], ["O", 0.6962, 0.3345, 0.6208], ["O", 0.3573, 0.4597, 0.7712], ["O", 0.6662, 0.8416, 0.9641], ["Ge", 0.7466, 0.5097, 0.9009], ["Ge", 0.0497, 0.8601, 0.6954], ["Ge", 0.9827, 0.3571, 0.7413], ["N", 0.8049, 0.4006, 0.6681], ["B", 0.7322, 0.0086, 0.6316], ["Ge", 0.9469, 0.9243, 0.8324], ["O", 0.9719, 0.8333, 0.8616], ["Ge", 0.5302, 0.2588, 0.9419], ["O", 0.7599, 0.671, 0.8901], ["O", 0.1473, 0.4591, 0.6624], ["O", 0.6564, 0.0046, 0.6562], ["Ge", 0.6932, 0.9535, 0.8848], ["Ge", 0.395, 0.406, 0.8332], ["N", 0.0265, 0.5248, 0.722], ["O", 0.6325, 0.6433, 0.7528], ["B", 0.3228, 0.9291, 0.8871], ["O", 0.9379, 0.3228, 0.82], ["O", 0.7761, 0.829, 0.8164], ["O", 0.9918, 0.9965, 0.7591], ["O", 0.3713, 0.18, 0.9642], ["B", 0.5008, 0.9319, 0.6496], ["O", 0.841, 0.676, 0.6201], ["N", 0.5165, 0.9622, 0.9637], ["Ge", 0.5918, 0.7688, 0.8226], ["O", 0.4629, 0.4922, 0.6195], ["Ge", 0.3965, 0.3495, 0.6443]]}, "definitions": "The barrier for holes is the channel's valence edge less the insulator's, and that for electrons is the insulator's conduction edge less the channel's. By our own rule, the glass's valence edge passes over one filled level for every 20 anions, which in oxides usually puts it 0.2 to 0.7 eV under the highest, and with nitrogen can put it further. Its conduction edge passes over up to as many empty levels that are spread over fewer than ten atoms.", "notes_on_the_results": {"why_null": "Most of this design's stacks have no gap, so charge can cross their interfaces and pin the line-up. The mean barriers are left null, as are those of each stack with no gap."}, "run_times": ["r²SCAN and HSE06 on the channel's crystal (8 atoms): 8 s on 16 vCPUs (Intel Xeon).", "melt, quench and vibrations of the glass with PET-MAD, 6 runs (123 atoms): 2,557 to 3,940 s each on 4 vCPUs (AMD EPYC).", "r²SCAN relaxation of the glass in the DFT code, 6 runs (123 atoms): 211 to 598 s each on 16 vCPUs (Intel Xeon).", "levels of the glass in the DFT code, once with HSE06 and twice with dielectric-dependent PBE0, 6 runs (123 atoms): 546 to 910 s each on 16 vCPUs (Intel Xeon).", "melt and quench of the insulator on the channel with PET-MAD, 10 runs (301 atoms): 1,029 to 2,739 s each on 16 vCPUs (AMD EPYC, Intel Xeon).", "r²SCAN relaxation of the stack in the DFT code, 10 runs (397 atoms): 210 to 754 s each on 16 vCPUs (Intel Xeon)."]}